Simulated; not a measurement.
{"material": "amorphous Si₇₅Zr₂₅ oxynitride with 14% N", "nominal_atomic_percent": {"N": 9.12, "O": 56.03, "Si": 26.14, "Zr": 8.71}, "how_its_cells_were_made": "The learned potential PET-MAD-S 1.6 cooled 6 melts of about 100 atoms (starting temperature 3800 to 4500 K) at 83 to 99 K/ps, with its pressure corrected to DFT's, to 45% of their starting temperature, and then to 300 K in a few ps. VASP, in r²SCAN+rVV10 without spin, then relaxed each glass's atoms and volume at 0 K. Springs kept the hot anions from pairing. So fast a quench leaves more disorder than a real glass has, and the composition may really crystallise or unmix.", "cells": 6, "density": {"method": "The volume that VASP's r²SCAN+rVV10 gave after the learned potential's quench.", "known_error": "It was 4% from the measured density (root mean square) in 45 oxide glasses and dense films.", "g_per_cm3": 3.13}, "thermal_conductivity": {"method": "Calculated by the harmonic theory of Allen and Feldman, in r²SCAN+rVV10 without spin, by our plane-wave PAW DFT code. That relaxed each cell's atoms again at its volume, to 0.003 eV/Å, and found its force constants by perturbation theory, at 500 eV and Γ. They were interpolated to 4×4×4 wavevectors, with the long-ranged forces of the Born charges. A mode's diffusivity sums its couplings to the others by the heat flux, and we gave that sum's delta function a Gaussian's standard deviation of 1.4 to 1.5 meV, which is four spacings of the lower half of the modes. The modes have Bose–Einstein statistics, and the structure is frozen at every temperature. Anharmonicity, the long free paths of sound waves, any electrons' heat and a film's interfaces are left out.", "known_error": "It usually reads low, and it failed its check on films. For about 55 bulk oxide glasses at room temperature, it gave a median 0.8 of the measured value, and 0.65 to 1.1 for eight in ten. About a quarter of those were measured as diffusivities, which we multiplied by our own heat capacities. For 19 oxide and nitride films the median was 0.8 too, but that range was 0.5 to 1.6, and it predicted the changes between one laboratory's films no better than assuming none. In–Zn and In–Ga–Zn oxides read 0.45 to 0.75, and no oxide of Hf or Zr could be checked. Other temperatures are nearly unchecked, and the cold values can be much lower still, as Si₃N₄'s was at 100 K.", "numerical_tests": "In tests on three to fourteen oxide cells each, other k-points, a higher cutoff or HSE06 moved the value at 300 K by under 2%. Twice the atoms moved Al₂O₃'s by 2%, and SiO₂'s by −1 ± 8%. VASP's force constants, with our own sum, agreed within 3% in two cells.", "at_300_k_w_per_m_k": 0.831, "its_standard_error_over_the_cells": 0.02, "by_cell_at_300_k_w_per_m_k": {"1": 0.869, "2": 0.834, "3": 0.809, "4": 0.724, "5": 0.871, "6": 0.88}, "thermal_diffusivity_at_300_k_mm2_per_s": 0.434, "by_temperature_w_per_m_k": {"100 K": 0.41, "150 K": 0.571, "200 K": 0.685, "250 K": 0.768, "300 K": 0.831, "400 K": 0.918, "500 K": 0.973, "600 K": 1.01}}, "minimum_thermal_conductivity": {"method": "Cahill and Pohl's formula, for comparison, with the speeds of sound from Voigt's averages of VASP's r²SCAN+rVV10 elastic constants. For those a learned potential proposed how the ions follow a strain.", "known_error": "For about 75 oxides and nitrides, the value at 300 K was a median 1.0 times the measured one, and 0.7 to 1.6 for eight in ten. Such cells' Young's moduli average about a fifth under the measured ones, so the speeds are probably a tenth low.", "longitudinal_and_transverse_speeds_km_per_s": [6.05, 3.47], "at_300_k_w_per_m_k": 1.1, "at_high_temperature_w_per_m_k": 1.3}, "thermodynamics": {"method": "Our harmonic sums over the same r²SCAN+rVV10 modes of our DFT code, at constant volume.", "known_error": "They weren't checked against measurements. They leave out anharmonicity, expansion, the glass transition and the configurational entropy.", "heat_capacity_j_per_g_k": {"100 K": 0.219, "150 K": 0.346, "200 K": 0.452, "250 K": 0.539, "300 K": 0.611, "400 K": 0.717, "500 K": 0.788, "600 K": 0.835}, "vibrational_entropy_at_300_k_j_per_k_and_mole_of_atoms": 14.8, "zero_point_energy_mev_per_atom": 96.4}, "vibrations": {"method": "Our sums over the same harmonic r²SCAN+rVV10 modes and Allen–Feldman diffusivities of our DFT code, with the cells pooled. A participation ratio is 1 where all atoms share a mode's energy equally.", "known_error": "They weren't checked against measurements. In four cells of various glasses, VASP's wavenumbers agreed within about 5 cm⁻¹ (root mean square). So small a cell describes the lowest band poorly, and overstates a localised mode's participation ratio.", "columns": ["per cent of the modes", "their mean diffusivity in mm²/s", "per cent of the conductivity at 300 K", "their mean participation ratio at Γ", "per cent of the infrared intensity at Γ, by the Born charges of every cell"], "by_wavenumber_per_cm": {"0 to 100": [5.6, 0.843, 17.0, 0.34, 0.2], "100 to 200": [13.0, 0.614, 28.2, 0.4, 1.3], "200 to 300": [13.6, 0.463, 20.6, 0.43, 3.4], "300 to 400": [12.9, 0.358, 13.6, 0.44, 6.6], "400 to 500": [11.5, 0.309, 9.1, 0.41, 10.3], "500 to 600": [7.9, 0.247, 4.2, 0.34, 6.4], "600 to 700": [5.8, 0.226, 2.3, 0.27, 5.6], "700 to 800": [6.1, 0.197, 1.7, 0.24, 6.6], "800 to 900": [5.2, 0.147, 0.8, 0.17, 12.7], "900 to 1000": [6.7, 0.172, 0.9, 0.16, 19.5], "1000 to 1100": [6.4, 0.247, 1.0, 0.18, 17.7], "1100 to 1200": [4.2, 0.267, 0.5, 0.12, 7.4], "1200 to 1300": [1.1, 0.152, 0.1, 0.05, 2.0], "1300 to 1400": [0.1, 0.041, 0.0, 0.02, 0.3]}}, "dielectric_response": {"method": "Perturbation theory in r²SCAN+rVV10 by our DFT code, on a shifted 2×2×2 mesh, with the ions' part from the harmonic modes at Γ. One soft mode can dominate that part in a cell, so these are medians over every cell.", "known_error": "These weren't themselves checked against measurements. In 356 oxide cells both constants were a median 2% above those of a method in VASP, whose static constant erred by about 25% against measured oxides. That one was 1.6 to 1.8 times too high for five of nine films with much La or Zr, and only 0.4 to 0.6 of the four highest measured constants, those of Nb₂O₅, SrTa₂O₆, LaLuO₃ and a bismuth borate.", "electronic_dielectric_constant": 2.98, "static_dielectric_constant": 7.32, "mean_born_charges_e": {"N": -2.25, "O": -1.91, "Si": 3.37, "Zr": 4.54}}, "run_times": ["r²SCAN+rVV10 relaxation, perturbation theory with a field and Allen–Feldman sums in our DFT code, 6 runs (95 to 103 atoms): 387 to 546 s each on 16 vCPUs (AMD EPYC)."]}